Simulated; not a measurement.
{"series": "WOI3*, on the clean faces of conductors", "what_changes": "the face", "about": "These values are gathered from the members' own records, and the series may have further members that aren't given here. A pair of members is compared in the methods that have both. The methods disagree on it if two put it in opposite orders, each by more than any stated margin, and it's otherwise too close to tell if one is within that margin. Signs are counted likewise. A percentage is null where the mean size is within the margin. Agreement between methods doesn't show that they're right.", "quantities": [{"quantity": "the energy of WOI3(g) → WOI3*, in eV", "methods_and_checks": ["Plane-wave PAW DFT. rev-vdW-DF2 made the structures and vibrations, from starts that learned potentials proposed, and r²SCAN+rVV10, optB88-vdW and RPBE are single points on those structures. optB88-vdW is close kin to rev-vdW-DF2, so their agreement shows little, and RPBE has no dispersion, so it binds large fragments too weakly. A star marks what is adsorbed. Each fragment is alone in its cell on a clean face, where a film that grows is crowded and rough. Energies are electronic, with no zero-point energy unless they say so. Against 9 binding energies of H, O and small molecules on Ru, Rh and Ir, derived from measurements, the mean absolute error was 0.33 eV (29% of the mean size) in rev-vdW-DF2, 0.49 (43%) in r²SCAN+rVV10, 0.33 (29%) in optB88-vdW and 0.29 (25%) in RPBE. In rev-vdW-DF2, all of them were too strong. RPBE's error is mostly that of NH₃ and two alkanes, which it binds too weakly or not at all. In rev-vdW-DF2, 7 differences between them of over 0.2 eV (0.61 on average) were 25% off, and 100% had the right sign. So rev-vdW-DF2 missed our pass mark (0.2 eV and 25%, with differences under 50% off and 85% right in sign). Trends between faces are barely tested. No measured case had a halogen, a precursor or a large ligand, or was on Mo or a compound. In all 26 whole reactions that were checked against tabulated enthalpies (of metal halides, carbonyls and RuO₄), all four methods put the way from the gaseous precursor to the film too far uphill, by a mean 1.6 to 1.9 eV a molecule (47% to 57% of the mean size). Their spread doesn't show this error, and how it's shared among the steps is unknown."], "members": [{"member": "W(110)", "note": "In DFT 3 of its 6 starts didn't stay whole, and the lowest of those became WOI* + 2 I*, so this minimum may be a high and short-lived one, whose energy is no guide to how strongly the face binds it.", "rev-vdW-DF2": -6.24, "r²SCAN+rVV10": -6.83, "optB88-vdW": -5.99, "RPBE": -3.97}, {"member": "tetragonal WSi₂(112)", "note": "It moves distant atoms of the slab by up to 0.57 Å, so its energy may include a change of the face itself. In DFT 1 of its 4 starts didn't stay whole, and the lowest of those became WOI2* + I*, so this minimum may be a high and short-lived one, whose energy is no guide to how strongly the face binds it.", "rev-vdW-DF2": -3.79, "r²SCAN+rVV10": -4.09, "optB88-vdW": -3.67, "RPBE": -1.83}], "agreement": {"margin": 0.05, "all methods but RPBE": {"on_each_member's_sign": {"agree": 2, "disagree": 0}, "on_each_pair's_order": {"agree": 1, "disagree": 0}}, "all methods": {"on_each_member's_sign": {"agree": 2, "disagree": 0}, "on_each_pair's_order": {"agree": 1, "disagree": 0}}, "r²SCAN+rVV10 against rev-vdW-DF2": {"on_each_member's_sign": {"agree": 2, "disagree": 0}, "on_each_pair's_order": {"agree": 1, "disagree": 0}, "mean_difference": -0.445, "mean_absolute_difference_as_percent_of_the_mean_size": 8.9, "mean_absolute_difference_in_changes_between_members_as_percent_of_their_mean_size": 11.8}, "optB88-vdW against rev-vdW-DF2": {"on_each_member's_sign": {"agree": 2, "disagree": 0}, "on_each_pair's_order": {"agree": 1, "disagree": 0}, "mean_difference": 0.185, "mean_absolute_difference_as_percent_of_the_mean_size": 3.7, "mean_absolute_difference_in_changes_between_members_as_percent_of_their_mean_size": 5.3}, "RPBE against rev-vdW-DF2": {"on_each_member's_sign": {"agree": 2, "disagree": 0}, "on_each_pair's_order": {"agree": 1, "disagree": 0}, "mean_difference": 2.12, "mean_absolute_difference_as_percent_of_the_mean_size": 42.2, "mean_absolute_difference_in_changes_between_members_as_percent_of_their_mean_size": 12.7}}}]}